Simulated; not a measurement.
{"formula": "ScBr3", "space_group": "R-3", "property": "phonon spectrum", "method": {"name": "harmonic phonons by finite displacements in r²SCAN+rVV10", "program": "The DFT code for the forces and phonopy 4.13 for the interpolation, with our own scripts for the force constants and sums", "known_error": "In our tests of r²SCAN on insulators without moments, the highest optical frequency at Γ, without any longitudinal shift, was typically 1.3% from the measured one (91 crystals) and the entropy at 298 K 1.2% (62), with nine in ten within about 6 and 4%, but one soft polar mode was 30% too low."}, "notes": ["The force constants are from frozen waves at 4 distinct wavevectors, on a superlattice that is at least 13 Å across.", "The LO–TO splitting is from Born charges and ε∞ found by perturbation theory with r²SCAN.", "The optical frequencies at Γ are without the shift of the longitudinal modes.", "The sums over the modes are given whether or not the crystal survives to each temperature, and leave out anharmonicity and thermal expansion.", "An instability between the calculated wavevectors could be missed, as could a weak one to a uniform strain.", "The Debye temperature is that of a Debye spectrum with the same mean frequency, and can lie far from the usual one, which rests on the sound waves.", "The dispersion's lines are in the reciprocal axes of the conventional cell, and run from Γ up to the wave that doubles the primitive cell. A point with * is interpolated, which is least sure for the lowest branches, and can make a real mode imaginary. At ζ = 0 the longitudinal modes have their shift for that direction.", "Wavevectors q are in the reciprocal axes of the conventional cell.", "The remaining notes are on the crystal's structure and ground state.", "The gap of a halide in r²SCAN+rVV10 is typically 25 to 35% too narrow, by our tests."], "structure": {"cell": {"a": 6.655, "c": 18.726}, "sites": [["Sc", "6c", 0, 0, 0.1664], ["Br", "18f", 0.0007, 0.3504, 0.4187]], "relaxed_in": "r²SCAN+rVV10", "starting_structure": "a calculated one from the Materials Cloud three-dimensional crystals database, as copied in the data set Massive Atomic Diversity"}, "values": {"has_imaginary_modes": false, "highest_frequency_cm-1": 325, "optical_frequencies_at_gamma_cm-1": [58, 58, 68, 81, 88, 92, 92, 123, 123, 130, 130, 138, 138, 171, 173, 191, 214, 214, 265, 265, 298], "highest_longitudinal_frequency_at_gamma_cm-1": 325, "frequencies_at_zone_boundary_cm-1": {"q = (0, 0, 3/2)": [22, 22, 45, 59, 59, 65, 80, 87, 89, 89, 121, 121, 130, 130, 140, 140, 166, 174, 191, 213, 213, 266, 266, 325], "q = (1/2, 0, 1/2)": [33, 44, 46, 62, 67, 69, 77, 77, 86, 92, 105, 120, 130, 133, 144, 148, 169, 172, 187, 221, 250, 266, 289, 298], "q = (0, 1/2, 1)": [34, 46, 48, 62, 70, 75, 78, 78, 84, 90, 101, 119, 129, 133, 146, 147, 168, 171, 187, 223, 241, 271, 290, 294]}, "dispersion_cm-1": {"(ζ, 0, 0)": {"ζ = 0": [0, 0, 0, 58, 58, 68, 81, 88, 92, 95, 123, 123, 129, 129, 138, 143, 171, 173, 191, 214, 265, 265, 296, 298], "ζ = 3/8*": [29, 32, 55, 59, 68, 71, 72, 74, 88, 95, 105, 120, 130, 132, 144, 147, 170, 172, 188, 221, 250, 268, 290, 298], "ζ = 3/4*": [31, 38, 50, 59, 61, 67, 74, 76, 92, 94, 112, 120, 130, 133, 142, 145, 167, 173, 188, 217, 237, 272, 278, 305], "ζ = 9/8*": [21, 32, 39, 59, 60, 66, 79, 83, 91, 92, 119, 121, 129, 132, 140, 142, 167, 174, 190, 215, 223, 267, 270, 319], "ζ = 3/2": [34, 46, 48, 62, 70, 75, 78, 78, 84, 90, 101, 119, 129, 133, 146, 147, 168, 171, 187, 223, 241, 271, 290, 294]}, "(ζ, ζ, 0)": {"ζ = 0": [0, 0, 0, 58, 58, 68, 81, 88, 92, 95, 123, 123, 129, 129, 138, 143, 171, 173, 191, 214, 265, 265, 296, 298], "ζ = 1/6*": [22, 28, 50, 59, 60, 71, 74, 76, 90, 98, 111, 117, 127, 135, 142, 148, 170, 173, 190, 220, 251, 272, 286, 302], "ζ = 1/4*": [36, 42, 56, 60, 60, 70, 70, 80, 82, 100, 106, 113, 124, 138, 143, 151, 170, 172, 193, 224, 238, 274, 280, 305], "ζ = 1/3*": [46, 47, 56, 63, 64, 66, 69, 71, 86, 102, 105, 111, 123, 141, 142, 153, 170, 171, 196, 226, 230, 273, 279, 305], "ζ = 1/2": [34, 46, 48, 62, 70, 75, 78, 78, 84, 90, 101, 119, 129, 133, 146, 147, 168, 171, 187, 223, 241, 271, 290, 294]}, "(0, 0, ζ)": {"ζ = 0": [0, 0, 0, 58, 58, 68, 81, 88, 92, 92, 123, 123, 129, 129, 138, 138, 171, 173, 191, 214, 214, 265, 265, 325], "ζ = 3/8*": [8, 8, 16, 58, 58, 68, 81, 88, 92, 92, 122, 122, 129, 129, 139, 139, 170, 173, 191, 214, 214, 265, 265, 325], "ζ = 3/4*": [15, 15, 31, 58, 58, 66, 81, 87, 91, 91, 122, 122, 130, 130, 139, 139, 169, 173, 191, 213, 213, 266, 266, 325], "ζ = 9/8*": [20, 20, 41, 59, 59, 65, 80, 87, 89, 89, 121, 121, 130, 130, 139, 139, 167, 174, 191, 213, 213, 266, 266, 325], "ζ = 3/2": [22, 22, 45, 59, 59, 65, 80, 87, 89, 89, 121, 121, 130, 130, 140, 140, 166, 174, 191, 213, 213, 266, 266, 325]}}, "density_of_states": {"bin_width_cm-1": 20, "percent_of_modes": [1, 5, 10, 16, 9, 8, 9, 8, 8, 4, 2, 5, 2, 6, 4, 3, 0]}, "mean_frequency_cm-1": 136, "mean_frequency_by_element_cm-1": {"Sc": 214, "Br": 111}, "debye_temperature_of_the_mean_frequency_K": 262, "widest_gap_cm-1": 17, "branch_groups": [{"branches": 16, "range_cm-1": [0, 153], "kinetic_energy_percent": {"Br": 91}}, {"branches": 2, "range_cm-1": [166, 174], "kinetic_energy_percent": {"Br": 100}}, {"branches": 1, "range_cm-1": [187, 196], "kinetic_energy_percent": {"Sc": 67, "Br": 33}}, {"branches": 5, "range_cm-1": [213, 325], "kinetic_energy_percent": {"Sc": 79, "Br": 21}}], "zero_point_energy_meV_per_atom": 25.4, "vibrational_free_energy_meV_per_atom": {"50 K": 24, "100 K": 18, "200 K": -8, "298 K": -45, "600 K": -201, "1000 K": -468}, "vibrational_entropy_J_per_K_mol_atoms": {"50 K": 7.0, "100 K": 17.0, "200 K": 31.2, "298 K": 40.5, "600 K": 57.5, "1000 K": 70.2}, "isochoric_heat_capacity_J_per_K_mol_atoms": {"50 K": 10.7, "100 K": 18.0, "200 K": 22.6, "298 K": 23.8, "600 K": 24.7, "1000 K": 24.8}, "isochoric_specific_heat_at_298_K_J_per_g_K": 0.335, "mean_on_site_force_constant_N_per_m": {"Sc": 139, "Br": 73}, "rms_displacement_along_one_axis_at_298_K_Å": {"Sc": 0.132, "Br": 0.147}, "rms_displacement_along_one_axis_at_0_K_Å": {"Sc": 0.051, "Br": 0.051}, "rms_displacement_by_axis_at_298_K_Å": {"Sc": {"c": 0.144, "perpendicular to c": 0.125}, "Br": {"c": 0.148, "perpendicular to c": 0.146}}}, "measured": ["Measured: heat capacity 95.3 J/(mol K) (298.15 K).", "Measured: heat capacity 95.3 J/(mol K), or 23.8 J/(K·mol of atoms) (298.15 K).", "Measured: standard entropy 155 J/(mol K).", "Measured: standard entropy 153.6 J/(mol K) (FeCl3 type, 298 K)."], "ground_state": {"method": "r²SCAN+rVV10", "program": "dft", "energy_above_hull_meV_per_atom": 0, "magnetic_order": "none"}, "notes_on_the_results": {"notes": ["The zone's boundary is listed only where a wave doubles the cell. The softest mode there has 83% of its kinetic energy on Br and 17% on Sc, and moves the atoms mostly perpendicular to c."]}, "run_times": {"this_property": ["r²SCAN+rVV10 single point, 11 runs (8 atoms, 4×4×4 k-mesh): 11 to 19 s each on 4 vCPUs (AMD EPYC), summing to 3.2 min.", "r²SCAN+rVV10 single point, 29 runs (16 atoms, 32 k-points): 10 to 14 s each on 16 vCPUs (AMD EPYC), summing to 5.4 min.", "r²SCAN DFPT permittivity and Born charges with their ground state (8 atoms, 50 k-points, further k-points of its own for the field's response): 11 s on 16 vCPUs (AMD EPYC).", "phonopy, phonon spectrum and thermal properties from given force constants (8 atoms): 4 s on 4 vCPUs (Intel Xeon).", "phonopy, phonon density of states from given force constants (8 atoms): 3 s on 4 vCPUs (Intel Xeon).", "phonopy, phonon dispersion from given force constants (8 atoms): 2 s on 4 vCPUs (Intel Xeon).", "Together these used 1.7 vCPU-hours."]}}